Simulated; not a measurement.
{"series": "Permittivity and gap: perovskite ATiO₃ with 1 Al for Ti and 1 Ta for Ti in 8 formula units, in the lowest arrangement found, stress-free", "what_changes": "A", "about": "These values are gathered from the members' own records, and the series may have further members that aren't given here. A pair of members is compared in the methods that have both. The methods disagree on it if two put it in opposite orders, each by more than any stated margin, and it's otherwise too close to tell if one is within that margin. Signs are counted likewise. A percentage is null where the mean size is within the margin. Agreement between methods doesn't show that they're right.", "quantities": [{"quantity": "1000 over the mean static permittivity", "methods_and_checks": [{"for": ["Ba"], "about": "DFT in VASP at 0 K, in small ordered cells, from structures that the learned potential PET-MAD proposed. Each functional has its own relaxations. A ferroelectric cell's permittivity is that of one frozen domain. So a dopant or strain that makes it more polar can lower it here, and yet raise it at room temperature, by bringing the Curie point nearer. No such permittivity has a check against measurements. Of the checks against measurements that bear on such cells, r²SCAN+rVV10 passed 2 and missed 3, as the members' records say. It missed the check of changes with doping and alloying. A doped cell is one arrangement in one shape of cell, either of which can decide the sign of a change."}, {"for": ["Ca"], "about": "DFT in VASP at 0 K, in small ordered cells, from structures that the learned potential PET-MAD proposed. Each functional has its own relaxations. A ferroelectric cell's permittivity is that of one frozen domain. So a dopant or strain that makes it more polar can lower it here, and yet raise it at room temperature, by bringing the Curie point nearer. No such permittivity has a check against measurements. Of the checks against measurements that bear on such cells, r²SCAN+rVV10 passed 2 and missed 3, as the members' records say. It missed the check of changes with doping and alloying. A doped cell is one arrangement in one shape of cell, either of which can decide the sign of a change. Undoped CaTiO₃'s permittivity in r²SCAN+rVV10 is about 290 to 590 along its axes, against a measured 170 at room temperature (quoted by Železný and others)."}, {"for": ["Sr"], "about": "DFT in VASP at 0 K, in small ordered cells, from structures that the learned potential PET-MAD proposed. Each functional has its own relaxations. A ferroelectric cell's permittivity is that of one frozen domain. So a dopant or strain that makes it more polar can lower it here, and yet raise it at room temperature, by bringing the Curie point nearer. No such permittivity has a check against measurements. Of the checks against measurements that bear on such cells, r²SCAN+rVV10 passed 2 and missed 3, as the members' records say. It missed the check of changes with doping and alloying. A doped cell is one arrangement in one shape of cell, either of which can decide the sign of a change. Undoped SrTiO₃ is slightly ferroelectric here in r²SCAN+rVV10 and PBEsol, but not in the LDA, so a change that undoes this can raise its permittivity. The real crystal isn't polar even when cold, because of its ions' quantum motion, which is left out here."}], "members": [{"member": "Ba", "note": "As the cell repeats, its added Ta and Al atoms form endless rows of sites under 4 Å apart. By formal charges, its ions' shifts give a polarisation in µC/cm² of 14.2 in r²SCAN+rVV10, 13.7 in PBEsol and 9.9 in the LDA. Its own record lists a doubt.", "r²SCAN+rVV10": 16.9, "PBEsol": 15.4, "LDA": 11.2}, {"member": "Ca", "note": "Its own record lists a doubt.", "r²SCAN+rVV10": 6.0, "LDA": 9.1}, {"member": "Sr", "note": "As the cell repeats, its added Ta and Al atoms form endless rows of sites under 4 Å apart. By formal charges, its ions' shifts give a polarisation in µC/cm² of 4.8 in r²SCAN+rVV10, 5.9 in PBEsol and 3.5 in the LDA. Its own record lists a doubt.", "r²SCAN+rVV10": 5.6, "LDA": 6.4}]}, {"quantity": "the permittivity between fields of ±1 MV/cm along the most polarisable axis", "methods_and_checks": ["DFT in VASP at 0 K, in small ordered cells, from structures that the learned potential PET-MAD proposed. Each functional has its own relaxations. Of the checks against measurements that bear on such cells, r²SCAN+rVV10 passed none and missed 1, as the members' records say. A doped cell is one arrangement in one shape of cell, either of which can decide the sign of a change."], "members": [{"member": "Ba", "note": "As the cell repeats, its added Ta and Al atoms form endless rows of sites under 4 Å apart. The field switches it in every functional. Its own record lists a doubt.", "r²SCAN+rVV10": 108.0, "PBEsol": 108.0, "LDA": 160.0}, {"member": "Ca", "note": "Its own record lists a doubt.", "r²SCAN+rVV10": 118.0, "PBEsol": 132.0, "LDA": 96.2}, {"member": "Sr", "note": "As the cell repeats, its added Ta and Al atoms form endless rows of sites under 4 Å apart. Its own record lists a doubt.", "r²SCAN+rVV10": 147.0, "LDA": 126.0}]}, {"quantity": "the gap, in eV", "methods_and_checks": ["DFT in VASP at 0 K, in small ordered cells, from structures that the learned potential PET-MAD proposed. Each functional has its own relaxations, but for the hybrids and any G₀W₀, which are on the r²SCAN+rVV10 structures. Of the checks against measurements that bear on such cells, HSE06 passed 1 and missed none, as the members' records say. A doped cell is one arrangement in one shape of cell, either of which can decide the sign of a change."], "members": [{"member": "Ba", "note": "As the cell repeats, its added Ta and Al atoms form endless rows of sites under 4 Å apart. Its own record lists a doubt.", "r²SCAN+rVV10": 2.35, "PBEsol": 1.99, "LDA": 1.9, "HSE06": 3.45, "dielectric-dependent hybrid": 3.52}, {"member": "Ca", "note": "Its own record lists a doubt.", "r²SCAN+rVV10": 2.72, "PBEsol": 2.36, "LDA": 2.38, "HSE06": 3.87, "dielectric-dependent hybrid": 3.9}, {"member": "Sr", "note": "As the cell repeats, its added Ta and Al atoms form endless rows of sites under 4 Å apart. Its own record lists a doubt.", "r²SCAN+rVV10": 2.3, "PBEsol": 1.96, "LDA": 1.91, "HSE06": 3.42, "dielectric-dependent hybrid": 3.48}], "agreement": {"margin": 0.02, "all methods": {"on_each_member's_sign": {"agree": 3, "disagree": 0}, "on_each_pair's_order": {"agree": 2, "disagree": 0, "too_close_to_tell": 1}}, "PBEsol against r²SCAN+rVV10": {"on_each_member's_sign": {"agree": 3, "disagree": 0}, "on_each_pair's_order": {"agree": 3, "disagree": 0}, "mean_difference": -0.353, "mean_absolute_difference_as_percent_of_the_mean_size": 14.4}, "LDA against r²SCAN+rVV10": {"on_each_member's_sign": {"agree": 3, "disagree": 0}, "on_each_pair's_order": {"agree": 2, "disagree": 0, "too_close_to_tell": 1}, "mean_difference": -0.393, "mean_absolute_difference_as_percent_of_the_mean_size": 16.0, "mean_absolute_difference_in_changes_between_members_as_percent_of_their_mean_size": 26.2}, "HSE06 against r²SCAN+rVV10": {"on_each_member's_sign": {"agree": 3, "disagree": 0}, "on_each_pair's_order": {"agree": 3, "disagree": 0}, "mean_difference": 1.12, "mean_absolute_difference_as_percent_of_the_mean_size": 45.7, "mean_absolute_difference_in_changes_between_members_as_percent_of_their_mean_size": 11.9}, "dielectric-dependent hybrid against r²SCAN+rVV10": {"on_each_member's_sign": {"agree": 3, "disagree": 0}, "on_each_pair's_order": {"agree": 3, "disagree": 0}, "mean_difference": 1.18, "mean_absolute_difference_as_percent_of_the_mean_size": 47.9, "mean_absolute_difference_in_changes_between_members_as_percent_of_their_mean_size": 2.4}}}]}